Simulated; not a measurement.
{"formula": "V4CTe5", "space_group": "C2/m", "property": "magnetic moments under pressure", "method": {"name": "r²SCAN+rVV10, from cells of slightly less and more volume with the shape and atoms relaxed, at 0 K", "program": "dft", "known_error": "In our tests of r²SCAN on three strongly magnetic metals, the net moment's fall with pressure was within 12% of the measured one in two of them, but three times too small in YFe₂, and in 29 crystals whose d ln m/d ln V was 1 or more, another meta-GGA found no magnetic order in half, and typically differed by a factor of two in the rest."}, "notes": ["Its molecules, chains or layers are only weakly bound to one another, so the modulus, and any slope per GPa, is rough.", "The values leave out spin–orbit coupling.", "The remaining notes are on the crystal's structure and ground state.", "r²SCAN+rVV10 can give a metal moments that are too large, or that the real one lacks, and can choose the wrong order."], "structure": {"cell": {"a": 17.02, "b": 3.432, "c": 7.448, "beta": 102.99}, "sites": [["V", "4i", 0.1171, 0, 0.0607], ["V", "4i", 0.4992, 0, 0.1811], ["C", "2a", 0, 0, 0], ["Te", "2c", 0, 0, 0.5], ["Te", "4i", 0.3387, 0, 0.1681], ["Te", "4i", 0.342, 0, 0.6649]], "relaxed_in": "r²SCAN+rVV10", "starting_structure": "a calculated one from the Alexandria database"}, "values": {"log_moment_slope_with_log_volume": 1.52, "hydrostatic_bulk_modulus_GPa": 26.9}, "ground_state": {"method": "r²SCAN+rVV10", "program": "dft", "energy_above_hull_meV_per_atom": 183, "magnetic_order": "antiferromagnetic"}, "notes_on_the_results": {"notes": ["With 2% less and more volume (steps of 0.02 in ln V), and the shape and atoms relaxed, in the same magnetic order, the pressure changes by +0.56 and −0.51 GPa, which is a bulk modulus of 26.9 GPa. Each 1% of volume changes a by 0.70%, b by 0.22% and c by 0.05%, and the angles too.", "The integral of the spin density's size, which is 0.42 μB per atom, changes by −3.48% when squeezed and by +2.62% when stretched, so d ln m/d ln V is 1.52."]}, "run_times": {"this_property": ["r²SCAN+rVV10 relaxation in a fixed cell, 9 runs (20 atoms, 225 k-points, spin-polarised): from 1.9 min (3 steps) to 5.4 min (4 steps) on 16 vCPUs (Intel Xeon), summing to 29 min."]}}